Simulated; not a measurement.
{"formula": "TiMo3As4", "space_group": "Pm", "property": "plasma frequency and Fermi velocity", "method": {"name": "r²SCAN", "program": "The DFT code and BoltzTraP2 26.3.1", "known_error": "In our tests on 28 metals, its plasma frequencies missed the measured ones by 13% in the median and were mostly too high, most of all in the magnets Fe and FeSn, at 1.7 and 2.6 times the measured."}, "notes": ["BoltzTraP2 interpolated the bands from 420 irreducible k-points. The sums over the Fermi surface are at 300 K, without spin–orbit coupling. The plasma frequency is Drude's, unscreened. All electrons are taken to have one mean free path λ, which isn't calculated. Correlations that make electrons heavier are left out."], "structure": {"cell": {"a": 6.033, "b": 3.415, "c": 6.399, "beta": 90.41}, "sites": [["Ti", "1a", 0, 0, 0], ["Mo", "1a", 0.4919, 0, 0.1296], ["Mo", "1b", 0.4795, 0.5, 0.4985], ["Mo", "1b", 0.976, 0.5, 0.6321], ["As", "1a", 0.1842, 0, 0.3925], ["As", "1a", 0.6826, 0, 0.745], ["As", "1b", 0.3007, 0.5, 0.8798], ["As", "1b", 0.7909, 0.5, 0.2393]], "relaxed_in": "r²SCAN", "starting_structure": "a calculated one, made by putting other elements into a structure from the Materials Project or the Crystallography Open Database and relaxing it with the learned potential PET-OMat"}, "values": {"plasma_frequency_eV": 2.62, "rms_fermi_velocity_1e5_m_per_s": 2.62, "resistivity_times_mean_free_path_1e-16_ohm_m2": 20.5, "lowest_plasma_frequency_eV": 2.18, "highest_plasma_frequency_eV": 3.08, "resistivity_times_mean_free_path_along_best_axis_1e-16_ohm_m2": 16.3, "resistivity_times_mean_free_path_along_worst_axis_1e-16_ohm_m2": 27.6}, "ground_state": {"method": "r²SCAN", "program": "dft", "energy_above_hull_meV_per_atom": 26, "magnetic_order": "none"}, "notes_on_the_results": {"notes": ["The plasma frequency is 3.08 eV along b, 2.52 at 22° from the normal to the bc plane and 2.18 at 21° from [10−1], with a root mean square of 2.62. On their own k-mesh, these sums have 0.63 states per eV and atom at the Fermi level.", "The resistivity times λ is 16.3 × 10⁻¹⁶ Ω m² along b, 20.5 at 23° from the normal to the bc plane and 27.6 at 20° from [10−1], with a harmonic mean of 20.5."]}, "run_times": {"this_property": ["r²SCAN single point with band energies, 3 runs (8 atoms, 336 k-points): from 10 s (bands at 168 k-points) to 17 s (bands at 420 k-points) on 16 vCPUs (AMD EPYC), summing to 40 s.", "BoltzTraP2, band interpolation and Boltzmann transport, 2 runs (8 atoms, 5 bands): 2 s (168 irreducible k-points) and 3 s (420 irreducible k-points) on 4 vCPUs (AMD EPYC).", "Together these used 11 vCPU-minutes."]}}